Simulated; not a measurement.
{"formula": "CoAl3", "space_group": "Pnma", "property": "Bader charges", "method": {"name": "r²SCAN, with Bader's analysis of the density", "program": "our DFT code", "known_error": "In our tests on over 100 crystals, our DFT code's and VASP's mean charges of an element differed by 0.01 e in the median, and by about 0.3 e at most, in perchlorates, where our DFT code's match a calculation with all the electrons."}, "notes": ["Sites are numbered by element in the order of the structure's list, and are given only where an element's atoms differ by 0.05 e or more.", "A Bader charge is not an oxidation state: in a salt it's usually smaller, and in an alloy it also counts how the atoms share the space.", "Our own script averages the atoms' charges, and gives any maximum of the density on a bond between two like atoms of a non-metal or metalloid to those atoms.", "Electrons between the atoms, as in an electride, count as an atom's unless the density has a maximum there.", "The remaining notes are on the crystal's structure and ground state.", "r²SCAN puts the magnetic metals Cr, Fe and Co too low in energy beside many of their compounds, so one that has been made can seem unstable, most of all where that element is among its competing phases."], "caution": "The crystal's structure or ground state is in some doubt; see the notes after the results.", "values": {"mean_charges_e": {"Co": -4.78, "Al": 1.59}, "charges_of_unlike_sites_e": {"Al1": 1.52, "Al2": 1.63}, "mean_basin_volumes_Å3": {"Co": 31.7, "Al": 8.1}}, "structure": {"cell": {"a": 6.827, "b": 7.348, "c": 4.475}, "sites": [["Co", "4c", 0.136, 0.25, 0.0609], ["Al", "4c", 0.4834, 0.25, 0.9269], ["Al", "8d", 0.1682, 0.5675, 0.9097]], "relaxed_in": "r²SCAN", "starting_structure": "a calculated one from the Alexandria database"}, "ground_state": {"method": "r²SCAN", "program": "our DFT code", "energy_above_hull_meV_per_atom": 16, "magnetic_order": "none"}, "notes_on_the_results": {"notes": ["The remaining notes are on the crystal's structure and ground state.", "The crystal lies 16 meV per atom above another structure of this formula, one built by analogy with a form of IrAl₃, in space group P6_3/mmc."]}, "run_times": {"this_property": ["Our DFT code, r²SCAN single point with Bader charges (16 atoms, 400 k-points): 21 s on 16 vCPUs (AMD EPYC)."]}}